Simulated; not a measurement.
{"formula": "Rb6MgO4", "space_group": "P6_3mc", "property": "orbital make-up of the electronic states", "method": {"name": "r²SCAN, with Löwdin's projections of the states", "program": "our DFT code", "known_error": "In our tests on 61 crystals, our DFT code and VASP agreed within 0.05 eV on a centre and 1 point on a share nine times in ten, but another choice of orbitals often changes a share by 10 to 60% of itself, and typically moves a centre by 0.1 eV, or by 0.3 for an early metal's d and 0.7 for a metal's p."}, "notes": ["Our DFT code projects the states on free atoms' orbitals, made orthogonal by Löwdin's method, and our own script averages over energy, so counts and shares are approximate.", "A shell's centre is the mean energy of the middle 80% of its filled states, over all its element's atoms, and its marks are the means around their 10% and 90% points. Its count includes its share of the bonds, so a formally empty shell has one too.", "What a shell has below the lowest energy that is counted, as in the 2s bands of N, O and F, is left out, so its count can be short.", "Energies are from the valence-band top, and states are counted down to −12 eV, or −17 for Rb 4p. A shell may have gaps between its marks, so its centre is a mean and needn't be a level. Weight in a distant band can pull a mark far out, and the centre too.", "The shares of the highest filled and the lowest empty state are means over any states that are degenerate with them. Those within 0.3 eV can differ, since a flatter band nearby can outweigh that state.", "These states are calculated without spin–orbit coupling, which would split Rb 4p.", "The remaining notes are on the crystal's structure and ground state.", "The gap in r²SCAN is typically 20 to 30% too narrow, by our tests."], "caution": "Some of these results are doubtful; see the notes after them.", "structure": {"cell": {"a": 8.898, "c": 6.888}, "sites": [["Rb", "6c", 0.1436, 0.8564, 0], ["Rb", "6c", 0.4629, 0.5371, 0.3251], ["Mg", "2b", "1/3", "2/3", 0.7229], ["O", "2b", "1/3", "2/3", 0.0156], ["O", "6c", 0.2065, 0.7935, 0.627]], "relaxed_in": "r²SCAN", "starting_structure": "a calculated one from the Alexandria database"}, "values": {"filled_shells": {"Rb 4p": {"electrons_per_atom": 6.0, "centre_eV": -11.1, "lower_mark_eV": -11.9, "upper_mark_eV": -10.4}, "O 2p": {"electrons_per_atom": 5.5, "centre_eV": -0.66, "lower_mark_eV": -1.5, "upper_mark_eV": -0.2}}, "shares_within_0.3_eV_of_the_valence_band_top_percent": {"O 2p": 94, "the rest": 6}, "shares_within_0.3_eV_of_the_conduction_band_bottom_percent": {"O 2p": 8, "the rest": 92}, "shares_of_the_highest_filled_state_percent": {"O 2p": 96, "the rest": 4}, "shares_of_the_lowest_empty_state_percent": {"O 2p": 3, "the rest": 97}}, "ground_state": {"method": "r²SCAN", "program": "our DFT code", "energy_above_hull_meV_per_atom": 0, "magnetic_order": "none"}, "notes_on_the_results": {"notes": ["The highest energy at which Rb 4p holds most of the states is −10.23 eV, and the next band begins 8.15 eV above that.", "The rest of the states lies in shells that aren't named, such as most elements' outer s, or in no orbital, as between the atoms. At the conduction-band bottom it is so large that the named shells are a poor description. Most metals' empty p shells aren't projected on, so their neighbours' counts and shares take in part of that weight."]}, "run_times": {"this_property": ["Our DFT code, r²SCAN single point with density of states (22 atoms, 4×4×4 k-mesh, 8×8×8 k-mesh for the density of states): 43 s on 16 vCPUs (AMD EPYC)."]}}